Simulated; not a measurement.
{"formula": "ThPa2O7", "space_group": "R-3m", "property": "band gap", "method": {"name": "HSE06, without phonons or spin–orbit coupling, but for the values that name the coupling", "program": "dft", "known_error": "In our three tests on gaps that end in an empty f level, HSE06 without spin–orbit coupling lay 0 to 1.1 eV above the measured optical gap."}, "notes": ["HSE06's band edges were sought on its k-mesh, at points where the ground state's bands lie at or near their edges, and where its own levels pointed to a narrower gap. So a place that symmetry doesn't fix is usually taken from those bands, and is only rough.", "The change that spin–orbit coupling makes to the gap is from HSE06 made self-consistent with it.", "Coordinates of k are in the reciprocal axes of the conventional cell.", "The remaining notes are on the crystal's structure and ground state.", "Few compounds of Pa have been made, so a missing competing phase is likelier than usual."], "values": {"band_gap_eV": 4.61, "gap_type": "indirect", "valence_top_at": "near k = (0.31, 0, 1)", "conduction_bottom_at": "zone-boundary point k = (0, 0.5, 1)", "least_direct_gap_eV": 4.69, "least_direct_gap_at": "zone-boundary point k = (0, 0.5, 1)", "band_gap_with_spin_orbit_eV": 4.45, "least_direct_gap_with_spin_orbit_eV": 4.55}, "structure": {"cell": {"a": 3.891, "c": 31.831}, "sites": [["Th", "3a", 0, 0, 0], ["Pa", "6c", 0, 0, 0.4345], ["O", "3b", 0, 0, 0.5], ["O", "6c", 0, 0, 0.0754], ["O", "6c", 0, 0, 0.2207], ["O", "6c", 0, 0, 0.3599]], "relaxed_in": "r²SCAN", "starting_structure": "a calculated one from the Alexandria database"}, "ground_state": {"method": "r²SCAN", "program": "dft", "energy_above_hull_meV_per_atom": 8, "band_gap_eV": 3.34, "band_gap_with_spin_orbit_eV": 3.14, "magnetic_order": "none"}, "run_times": {"this_property": ["HSE06 single point with band energies, 2 runs (10 atoms, 49 k-points): 24 s (bands at 4 k-points) and 33 s (bands at 3 k-points) on 16 vCPUs.", "HSE06+SOC single point with band energies (10 atoms, 49 k-points, bands at 3 k-points): 96 s on 16 vCPUs (AMD EPYC).", "Together these used 41 vCPU-minutes."]}}